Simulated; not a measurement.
{"molecule": "SnH(NH2)", "what": "The cross section and rate for the ionisation of amidohydridotin by electrons, with its polarisability, in the gas", "formula": "H3NSn", "ligands": {"NH2": "amido"}, "about": "Each species is calculated as one molecule in vacuum, in its lowest form found. Molecules are chosen to fill series, and some have never been made.", "series": ["The ions of MH(NH2), in the gas", "The ions of Sn(NH2)X, in the gas", "The ions of SnHX, in the gas", "The ions of SnHₙ(NH2), in the gas", "The ions of SnH₂₋ₙ(NH2)ₙ, in the gas", "The ions of SnH(NH2)ₙ, in the gas"], "method": {"structure": "The lowest form found of the neutral, a singlet, from starts that the learned potential OrbMol-v2 proposed. It was relaxed in ωB97X-D3(BJ), in PySCF.", "cross_section": "The binary-encounter-Bethe (BEB) model of Kim and Rudd (Phys. Rev. A 50, 3954), a formula with no fitted constant, on the binding and kinetic energies of Hartree–Fock orbitals from PySCF 2.15.1. Those are in def2-TZVP. The level with the largest share (94%) of the orbital that ωB97X-D3(BJ)'s ion lacks is moved to ωB97M-V's vertical ionisation energy, as is any that lies above that, and the others keep Hartree–Fock's energies, which are often too deep. The rates depend strongly on those levels, so they're rougher than the peak. It's the total over all the ions that a collision gives, but leaves out excitation followed by autoionisation. Orbitals of like energies are listed together. Atoms beyond Ne have that basis uncontracted, and SBKJC core potentials, after Huo and Kim (Chem. Phys. Lett. 319, 576). Ionisation from those cores is left out.", "on_G₀W₀'s_levels": "The same sum, on ωB97X-D3(BJ)'s orbitals in that basis, with their binding energies from PySCF's G₀W₀ (density-fitted, by analytic continuation), and with no level moved. Each estimates a band of the photoelectron spectrum, without spin–orbit coupling, though beyond about 20 eV a real band often breaks up into satellites. Levels that DFT puts deeper than 40 eV only keep DFT's energies, and are marked so. A level's make-up is Löwdin's, in the free atoms' orbitals.", "dipole_and_polarisability": "ωB97M-V without its VV10 term, in PySCF, with all electrons in x2c-TZVPPall and diffuse functions. The polarisability is the electronic part alone, from the dipole in small static fields."}, "checks_against_measurements": ["On 13 measured peak cross sections of main-group molecules (etchants, CO2 and halides of Si, Ga, Ge and Sn), BEB on Hartree–Fock's levels is off by a mean of 1.54 Å² (20.6%), and it misses the limits that were set beforehand (20% in values, 50% in their differences, and 85% of those with the right sign). Its mean signed error is -9.8%, and its largest is 3.71 Å². Its differences between related molecules are 38% off, and 10 of the 11 that are clearly not zero have the right sign. On those 13, BEB on G₀W₀'s levels is off by 22.7%, and misses the limits too. On 7 more (alcohols, oxides of nitrogen and C2H2), which are too few to judge, the two are off by 12.5% and 20.6%, or 16.1% and 19.5% with a rough value for SiMe4.", "The rates, and the cross sections away from the peak, aren't checked.", "On 240 measured photoelectron bands up to 20 eV, of 50 small closed-shell molecules with no metal (matched in order), G₀W₀ is off by a mean of 0.24 eV (1.6%) and at most 1.0 eV, which passes the limit of 3% that was set beforehand. On 58 measured first bands of closed shells, many with heavy atoms, G₀W₀ is off by a mean of 0.15 eV (1.3%) and at most 0.5 eV, which passes the limit of 3% that was set beforehand. Radicals' aren't checked.", "On 16 measured polarisabilities (of hydrides, halides, three metallocenes and OsO4), ωB97M-V is off by a mean of 0.31 Å³ (3.6%), which passes the limit of 6% that was set beforehand, as do its trends. It had no case like this one, so this counts as unchecked."], "vertical_ionisation_energy_eV": {"ωB97M-V": 8.79, "PBE0-D3(BJ)": 8.7, "r²SCAN-D4": 8.65, "B2GP-PLYP-D3(BJ)": 8.76, "CCSD(T)": 8.83}, "Hartree–Fock_orbitals_[binding_eV,kinetic_eV,electrons]": [[8.7, 11.8, 2, "moved to the ionisation energy"], [10.6, 36.3, 2], [12.5, 23.5, 2], [17.1, 22.4, 2], [17.4, 33.1, 2], [29.9, 48.7, 2], [422.6, 601.9, 2]], "BEB_cross_section_Å²": {"10 eV": 0.364, "12 eV": 1.09, "15 eV": 2.33, "20 eV": 4.06, "30 eV": 6.14, "50 eV": 7.4, "70 eV": 7.38, "100 eV": 6.86, "200 eV": 5.11, "500 eV": 2.87, "1000 eV": 1.71}, "its_peak": {"eV": 58, "Å²": 7.46}, "BEB_rate_coefficient_for_Maxwellian_electrons_m³_per_s": {"kT = 2 eV": {"value": 5.1e-16, "with_the_methods'_highest_and_lowest_ionisation_energies": [5e-16, 5.6e-16]}, "kT = 3 eV": {"value": 3.2e-15, "with_the_methods'_highest_and_lowest_ionisation_energies": [3.2e-15, 3.4e-15]}, "kT = 5 eV": {"value": 1.6e-14, "with_the_methods'_highest_and_lowest_ionisation_energies": [1.6e-14, 1.7e-14]}, "kT = 10 eV": {"value": 6.7e-14, "with_the_methods'_highest_and_lowest_ionisation_energies": [6.7e-14, 6.8e-14]}}, "on_G₀W₀'s_levels": {"G₀W₀_levels_[binding_eV,kinetic_eV,electrons,make-up]": [[8.8, 12.6, 2, "47% Sn 5p, 26% Sn 5s"], [9.8, 36.5, 2, "89% N 2p"], [11.9, 26.0, 2, "34% N 2p, 32% H 1s"], [16.0, 21.6, 2, "42% N 2p, 35% Sn 5s"], [16.2, 32.8, 2, "61% N 2p, 27% H 1s"], [26.0, 49.5, 2, "62% N 2s, 28% H 1s"], [391.5, 601.4, 2, "100% N 1s", "DFT's"]], "BEB_cross_section_Å²": {"10 eV": 0.37, "12 eV": 1.21, "15 eV": 2.54, "20 eV": 4.45, "30 eV": 6.66, "50 eV": 7.96, "70 eV": 7.93, "100 eV": 7.35, "200 eV": 5.47, "500 eV": 3.06, "1000 eV": 1.82}, "its_peak": {"eV": 58, "Å²": 8.02}, "BEB_rate_coefficient_for_Maxwellian_electrons_m³_per_s": {"kT = 2 eV": 5.6e-16, "kT = 3 eV": 3.5e-15, "kT = 5 eV": 1.8e-14, "kT = 10 eV": 7.3e-14}, "agreement": "Its first level, at 8.81 eV, is within 1% of ωB97M-V's vertical ionisation energy. Its peak is 8% above that on Hartree–Fock's levels, and its rate at kT = 3 eV is 10% above theirs."}, "in_ωB97M-V": {"dipole_moment_D": 0.8, "mean_polarisability_Å³": 8.36}, "atoms_in_ωB97X-D3(BJ)_Å": "Sn 0.000 0.000 0.000; H 1.157 -0.802 -1.075; N 0.427 1.798 -0.778; H -0.010 2.653 -0.472; H 1.096 1.966 -1.513", "run_times": ["ωB97X-D3(BJ) relaxations of a neutral species, with its vibrations, and its single points in four functionals and with spin–orbit coupling, and its ions at that structure, its Hartree–Fock orbitals and its dipole in small fields, in PySCF (5 atoms): 176 s on 4 vCPUs (AMD EPYC).", "ωB97X-D3(BJ) single points of a neutral and its cation, with the neutral's Hartree–Fock orbitals and G0W0 levels, in PySCF (5 atoms): 15 s on 4 vCPUs (Intel Xeon)."]}